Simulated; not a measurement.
{"material": "amorphous SiO₂/largely crystalline HfO₂ with an oxide layer of 50% W and 50% Zr", "family": "dipole layers between amorphous silica and largely crystalline hafnia", "design": {"dopant": "W", "codopant": "Zr", "share": 50}, "added_cations_1e14_per_cm2": {"W": 3.63, "Zr": 3.63}, "method": "Learned potentials made this structure. NEP89 quenched the two films, and PET-MAD relaxed them, and then, with every mass set to 25 u, melted the middle of the stack at 5000 K, held it at 3200 K for 4.5 ps, cooled it to 1400 K in 9 ps and then to 100 K, and relaxed it. r²SCAN at 500 eV (PAW, Γ point, dipole correction) then relaxed it for up to 12 steps, towards 0.12 eV/Å. Atoms tagged 0 stayed where the potentials put them, and those tagged 2 moved as one body. The undoped stacks' and crystalline oxides' values were calculated beforehand in the DFT code, with the same PAW files. A threshold shift is the vacuum step of a blank, which is the same stack with a layer of HfO₂, less this stack's.", "check_against_measurements": "This method missed its check: for six elements, differences between mean shifts were 0.32 V off, where 0.25 was allowed and predicting no change gives 0.44. That supports a large change's direction, and not its size. The other quantities are unchecked. No measured shift was compared for W. No measured shift was compared for Zr.", "limits": "There is no silicon channel, gate metal or fixed charge, and the layer was put at the interface by hand. The potentials have no explicit long-range electrostatics. PET-MAD's energies favour large dipoles more than r²SCAN's do, so it probably exaggerates differences between layers. The slab's free faces can set its gap. The melt's height is fixed by an assumed volume for each oxide, which the added thickness mostly repeats.", "note": "This is one small glass. Its step scatters from glass to glass by 0.6 to 1.2 V, depending on the layer, so only the mean of many is a prediction. A state's shares are as the DFT code divides it among the atoms, and another division would give other shares.", "zero_of_the_shifts": "The blank only adds HfO₂ to HfO₂, which should shift nothing, yet its vacuum step lies 0.26 ± 0.05 V from that of the stack with no layer, for an unknown cause. So the zero of these shifts is unsure by about that much, and those from the blank were mostly more negative than the measured ones. This layer's mean shift is negative from the blank and positive from the stack with no layer, so the calculation doesn't show which way it moves a threshold.", "threshold_shift_of_all_cells_V": {"mean": -0.053, "standard_error": 0.065, "cells": 128, "mean_from_the_stack_with_no_layer": 0.211}, "r2SCAN": {"vacuum_step_hafnia_less_silica_eV": -1.73, "slab_gap_eV": 3.154, "highest_filled_state_shares": {"O": 0.96, "Si": 0.0, "Hf": 0.02, "Zr": 0.01, "W": 0.01}, "lowest_empty_state_shares": {"O": 0.37, "Si": 0.0, "Hf": 0.06, "Zr": 0.0, "W": 0.57}, "threshold_shift_V": 0.44, "largest_force_left_eV_per_angstrom": 0.119, "dopants": {"W": {"effective_coordination_number": 4.78, "oxygen_bond_angstrom": 1.838, "share_of_its_oxygens_on_Si": 0.0, "share_of_its_oxygens_on_Hf": 0.53}, "Zr": {"effective_coordination_number": 4.73, "oxygen_bond_angstrom": 2.031, "share_of_its_oxygens_on_Si": 0.24, "share_of_its_oxygens_on_Hf": 0.35}}, "Si_O_Si_bridges": 46, "oxygens_on_one_Si": 4, "O_O_bonds": 0}, "structure_from_the_learned_potentials": {"cell_angstrom": [10.5, 10.5, 30.0], "elements": "O O O Si O Si Si Si Si O O O Si O O Si O O Si O Si O O Si O Si O Si O Si O O O O O Si O O Si O Si O O O O O O Si O O O O O O O Si O Si Si Si Si O Si O O O O O Si O O O O Hf O Hf Hf O O O O O O O O O Hf Hf O O O Hf O Hf O O O O Hf O Hf O O O Hf O Hf Hf O O O O Hf Hf Hf O Hf Hf O Hf O O O Hf Hf Hf O O O Hf O Hf O O O O O O O O Hf O O O O O O Zr Zr O Zr Zr O W O O O W O W O O O O W O O O O O O O", "tags": "1010011110010111110000110000100011111101010100100001000111101011010101002212212212222111212111222221221121112122122111121111221212211121211112221111111111111111111111111111", "positions_angstrom": [[2.868, 5.488, 10.174], [8.64, 5.703, 7.548], [2.46, 9.904, 9.092], [5.654, 4.928, 6.738], [6.681, 10.021, 8.848], [6.06, 0.988, 9.107], [0.77, 4.359, 11.88], [2.405, 6.586, 11.326], [1.67, 4.847, 9.247], [6.353, 4.644, 8.185], [8.553, 8.902, 7.43], [1.796, 3.371, 12.565], [1.719, 0.686, 8.529], [9.014, 1.377, 11.542], [8.055, 6.151, 11.908], [10.176, 0.473, 10.667], [4.787, 0.882, 10.107], [0.248, 10.211, 11.952], [2.967, 1.622, 5.96], [2.766, 3.223, 5.649], [8.082, 9.222, 8.927], [2.188, 3.916, 8.018], [7.899, 7.926, 9.896], [2.995, 2.716, 13.42], [8.873, 7.211, 5.401], [7.969, 4.474, 8.395], [9.904, 9.843, 5.389], [2.728, 4.519, 6.603], [9.738, 4.218, 12.317], [0.227, 0.651, 5.93], [0.451, 7.987, 6.771], [4.494, 1.259, 5.467], [7.338, 3.479, 11.987], [9.252, 10.13, 9.625], [8.455, 4.537, 9.91], [2.861, 8.398, 9.327], [0.882, 1.242, 9.85], [6.126, 7.772, 11.86], [8.563, 2.838, 6.007], [3.832, 1.764, 12.409], [8.208, 5.837, 5.977], [7.138, 1.952, 9.839], [2.876, 1.287, 7.554], [6.398, 1.003, 12.158], [8.455, 3.114, 7.621], [5.592, 3.574, 5.873], [9.278, 6.547, 15.341], [9.53, 8.482, 6.217], [0.432, 0.506, 7.546], [6.58, 5.996, 5.93], [1.726, 0.815, 5.268], [1.844, 7.847, 10.472], [4.114, 5.325, 6.864], [0.811, 6.047, 8.557], [7.326, 1.817, 5.592], [7.695, 7.677, 11.501], [4.41, 9.722, 12.149], [4.827, 0.726, 11.739], [4.647, 8.242, 11.545], [1.43, 6.865, 7.305], [7.482, 1.968, 11.424], [1.761, 5.754, 6.154], [8.386, 4.637, 11.532], [0.749, 4.046, 10.278], [8.563, 4.352, 5.322], [3.643, 7.138, 12.21], [5.712, 1.647, 7.706], [4.36, 8.266, 9.936], [5.797, 2.002, 6.135], [8.457, 8.715, 12.443], [2.737, 7.598, 7.935], [9.898, 2.016, 5.626], [8.218, 2.968, 22.919], [9.692, 9.966, 24.303], [4.125, 6.738, 19.079], [9.693, 2.967, 24.303], [1.854, 8.216, 23.2], [6.884, 9.965, 19.209], [0.488, 4.715, 24.671], [2.967, 6.466, 22.916], [2.947, 9.248, 14.918], [5.688, 6.468, 22.722], [8.546, 1.218, 24.732], [3.295, 4.717, 24.73], [8.216, 6.47, 22.92], [8.316, 1.467, 14.216], [5.582, 2.988, 20.621], [9.63, 9.751, 16.737], [0.487, 8.217, 24.674], [6.793, 4.708, 21.09], [5.687, 9.967, 22.722], [5.49, 10.022, 20.596], [4.323, 4.544, 20.271], [0.26, 6.427, 20.643], [0.441, 2.966, 22.715], [5.736, 1.216, 24.679], [2.97, 2.967, 22.915], [8.547, 8.219, 24.732], [4.441, 2.966, 24.306], [3.273, 0.994, 17.18], [7.105, 1.218, 23.207], [3.294, 1.218, 24.729], [9.539, 6.566, 18.971], [8.613, 5.031, 17.326], [7.106, 4.718, 23.206], [8.106, 8.092, 17.342], [5.508, 6.388, 20.583], [0.169, 9.963, 20.611], [0.438, 9.966, 22.716], [3.961, 4.43, 17.373], [0.439, 6.467, 22.717], [8.548, 4.719, 24.731], [8.076, 8.208, 19.407], [7.103, 8.218, 23.209], [1.857, 4.715, 23.2], [1.561, 1.169, 20.983], [2.808, 4.845, 18.88], [2.726, 1.007, 19.023], [9.582, 4.725, 20.75], [4.438, 9.966, 24.306], [1.653, 8.185, 21.097], [0.581, 0.59, 17.202], [1.581, 4.742, 20.999], [8.205, 4.634, 19.241], [1.855, 1.217, 23.199], [9.692, 6.467, 24.303], [9.369, 9.922, 18.927], [5.736, 4.716, 24.676], [4.356, 1.417, 20.224], [4.439, 6.465, 24.306], [5.691, 2.966, 22.721], [8.17, 1.234, 19.308], [9.561, 8.212, 20.864], [9.546, 1.164, 20.812], [3.294, 8.217, 24.728], [6.73, 8.208, 21.049], [0.487, 1.218, 24.671], [6.817, 1.219, 21.059], [1.924, 2.974, 19.095], [9.429, 2.894, 19.037], [0.348, 2.96, 20.531], [2.966, 9.967, 22.916], [8.216, 9.968, 22.919], [5.735, 8.217, 24.681], [6.413, 3.086, 15.836], [0.175, 8.041, 17.041], [4.059, 9.708, 19.165], [9.33, 10.243, 13.428], [4.912, 4.603, 15.627], [8.056, 0.906, 17.109], [7.439, 7.546, 15.572], [1.967, 0.435, 15.775], [8.261, 9.38, 15.09], [7.134, 1.471, 15.584], [0.937, 5.295, 17.135], [2.914, 8.227, 17.518], [1.245, 5.892, 12.193], [9.995, 6.288, 17.009], [3.577, 6.391, 15.38], [2.956, 8.193, 19.593], [5.801, 0.486, 15.189], [0.167, 10.094, 14.9], [6.878, 2.968, 19.09], [1.741, 6.658, 19.227], [3.747, 8.044, 15.961], [2.217, 1.875, 14.535], [3.998, 3.782, 14.081], [4.194, 8.182, 21.01], [1.668, 9.694, 19.234], [5.481, 8.383, 16.072], [6.308, 5.932, 15.276], [6.952, 6.414, 19.218]]}, "structure_after_r2SCAN": {"cell_angstrom": [10.5, 10.5, 30.0], "elements": "O O O Si O Si Si Si Si O O O Si O O Si O O Si O Si O O Si O Si O Si O Si O O O O O Si O O Si O Si O O O O O O Si O O O O O O O Si O Si Si Si Si O Si O O O O O Si O O O O Hf O Hf Hf O O O O O O O O O Hf Hf O O O Hf O Hf O O O O Hf O Hf O O O Hf O Hf Hf O O O O Hf Hf Hf O Hf Hf O Hf O O O Hf Hf Hf O O O Hf O Hf O O O O O O O O Hf O O O O O O Zr Zr O Zr Zr O W O O O W O W O O O O W O O O O O O O", "tags": "1010011110010111110000110000100011111101010100100001000111101011010101002212212212222111212111222221221121112122122111121111221212211121211112221111111111111111111111111111", "positions_angstrom": [[2.904, 5.481, 10.149], [8.64, 5.703, 7.548], [2.43, 9.891, 9.099], [5.654, 4.928, 6.738], [6.681, 10.021, 8.848], [6.055, 0.982, 9.094], [0.792, 4.334, 11.934], [2.469, 6.55, 11.326], [1.681, 4.845, 9.251], [6.353, 4.644, 8.185], [8.553, 8.902, 7.43], [1.685, 3.299, 12.744], [1.719, 0.686, 8.529], [9.008, 1.384, 11.501], [7.941, 6.105, 11.891], [10.167, 0.487, 10.665], [4.765, 0.834, 10.055], [0.307, 10.222, 11.931], [2.967, 1.622, 5.96], [2.766, 3.223, 5.649], [8.082, 9.222, 8.927], [2.188, 3.916, 8.018], [7.885, 7.891, 9.849], [2.968, 2.57, 13.396], [8.873, 7.211, 5.401], [7.969, 4.474, 8.395], [9.904, 9.843, 5.389], [2.728, 4.519, 6.603], [9.74, 4.278, 12.314], [0.227, 0.651, 5.93], [0.451, 7.987, 6.771], [4.494, 1.259, 5.467], [7.356, 3.443, 12.008], [9.256, 10.099, 9.647], [8.467, 4.512, 9.909], [2.863, 8.392, 9.33], [0.873, 1.254, 9.842], [6.171, 7.894, 11.865], [8.563, 2.838, 6.007], [3.682, 1.709, 12.231], [8.208, 5.837, 5.977], [7.106, 1.953, 9.844], [2.876, 1.287, 7.554], [6.329, 1.024, 12.15], [8.455, 3.114, 7.621], [5.592, 3.574, 5.873], [9.338, 5.946, 15.27], [9.53, 8.482, 6.217], [0.432, 0.506, 7.546], [6.58, 5.996, 5.93], [1.726, 0.815, 5.268], [1.881, 7.82, 10.502], [4.114, 5.325, 6.864], [0.811, 6.047, 8.557], [7.326, 1.817, 5.592], [7.705, 7.644, 11.448], [4.363, 9.718, 12.145], [4.779, 0.706, 11.676], [4.665, 8.255, 11.531], [1.43, 6.865, 7.305], [7.471, 1.938, 11.42], [1.761, 5.754, 6.154], [8.376, 4.61, 11.526], [0.819, 4.032, 10.33], [8.563, 4.352, 5.322], [3.722, 7.099, 12.19], [5.712, 1.647, 7.706], [4.372, 8.275, 9.925], [5.797, 2.002, 6.135], [8.59, 8.613, 12.354], [2.737, 7.598, 7.935], [9.898, 2.016, 5.626], [8.354, 2.226, 22.885], [9.828, 9.225, 24.269], [4.331, 6.025, 19.085], [9.829, 2.225, 24.269], [1.99, 7.475, 23.166], [7.057, 9.256, 19.182], [0.623, 3.973, 24.637], [3.103, 5.725, 22.882], [3.132, 8.834, 14.967], [5.824, 5.727, 22.688], [8.682, 0.476, 24.698], [3.431, 3.975, 24.696], [8.352, 5.728, 22.886], [8.457, 1.055, 14.246], [5.728, 2.229, 20.59], [9.96, 9.184, 16.754], [0.623, 7.476, 24.64], [6.953, 3.97, 21.056], [5.823, 9.225, 22.688], [5.633, 9.319, 20.546], [4.508, 3.806, 20.236], [0.422, 5.709, 20.582], [0.577, 2.224, 22.681], [5.872, 0.475, 24.645], [3.106, 2.225, 22.881], [8.683, 7.477, 24.698], [4.577, 2.224, 24.272], [3.619, 0.414, 17.127], [7.241, 0.476, 23.173], [3.43, 0.476, 24.695], [9.758, 5.94, 18.882], [8.807, 4.326, 17.292], [7.242, 3.976, 23.172], [8.265, 7.442, 17.298], [5.716, 5.662, 20.558], [0.326, 9.252, 20.591], [0.574, 9.224, 22.682], [4.102, 3.88, 17.287], [0.575, 5.726, 22.683], [8.684, 3.978, 24.697], [8.252, 7.494, 19.358], [7.239, 7.476, 23.175], [1.992, 3.973, 23.166], [1.705, 0.445, 20.93], [3.037, 4.127, 18.879], [2.82, 0.258, 18.876], [9.742, 4.03, 20.669], [4.574, 9.225, 24.272], [1.817, 7.41, 21.068], [1.041, -0.041, 17.346], [1.73, 4.006, 20.986], [8.368, 3.89, 19.179], [1.991, 0.476, 23.166], [9.828, 5.726, 24.269], [9.567, 9.254, 18.873], [5.872, 3.974, 24.642], [4.498, 0.693, 20.154], [4.575, 5.724, 24.272], [5.827, 2.224, 22.688], [8.328, 0.522, 19.306], [9.715, 7.504, 20.83], [9.687, 0.436, 20.81], [3.43, 7.475, 24.694], [6.887, 7.477, 20.998], [0.623, 0.476, 24.637], [6.959, 0.492, 21.035], [2.106, 2.273, 19.053], [9.614, 2.16, 19.012], [0.533, 2.239, 20.491], [3.102, 9.225, 22.882], [8.351, 9.226, 22.885], [5.871, 7.475, 24.647], [6.5, 2.561, 15.856], [0.337, 7.431, 16.912], [4.208, 8.982, 19.124], [9.548, 9.946, 13.48], [5.071, 4.146, 15.562], [8.277, 0.349, 17.107], [7.598, 7.083, 15.505], [2.256, 0.079, 15.71], [8.63, 8.839, 15.09], [7.309, 0.984, 15.643], [1.033, 4.69, 16.831], [3.088, 7.506, 17.516], [1.35, 5.84, 12.234], [10.102, 5.657, 16.901], [3.786, 5.953, 15.263], [3.13, 7.455, 19.591], [6.061, -0.086, 15.21], [0.417, 9.832, 14.959], [7.045, 2.24, 19.062], [1.929, 5.889, 19.176], [3.921, 7.554, 15.957], [2.394, 1.639, 14.568], [4.107, 3.545, 13.971], [4.348, 7.482, 21.009], [1.825, 8.918, 19.237], [5.654, 7.875, 16.124], [6.485, 5.456, 15.246], [7.161, 5.688, 19.19]]}, "run_times": ["melt and quench of 2 cells with the learned potential PET-MAD, 64 runs (172 atoms): 2,809 to 6,011 s each on 4 vCPUs (AMD EPYC, Intel Xeon).", "r²SCAN relaxation, 128 runs (172 atoms): 131 to 934 s each on 16 vCPUs (AMD EPYC, Intel Xeon).", "HSE06 single point, 4 runs (172 atoms): 763 to 1,164 s each on 16 vCPUs (Intel Xeon)."]}